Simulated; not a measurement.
{"formula": "W5Al", "space_group": "Cmmm", "property": "plasma frequency and Fermi velocity", "method": {"name": "r²SCAN", "program": "The DFT code and BoltzTraP2 26.3.1", "known_error": "In our tests on 28 metals, its plasma frequencies missed the measured ones by 13% in the median and were mostly too high, most of all in the magnets Fe and FeSn, at 1.7 and 2.6 times the measured."}, "notes": ["BoltzTraP2 interpolated the bands from 936 irreducible k-points. The sums over the Fermi surface are at 300 K, without spin–orbit coupling. The plasma frequency is Drude's, unscreened. All electrons are taken to have one mean free path λ, which isn't calculated. Correlations that make electrons heavier are left out."], "structure": {"cell": {"a": 3.176, "b": 13.302, "c": 4.459}, "sites": [["W", "2a", 0, 0, 0], ["W", "4i", 0, 0.3382, 0], ["W", "4j", 0, 0.171, 0.5], ["Al", "2c", 0.5, 0, 0.5]], "relaxed_in": "r²SCAN", "starting_structure": "a calculated one from the Alexandria database"}, "values": {"plasma_frequency_eV": 3.95, "rms_fermi_velocity_1e5_m_per_s": 4.8, "resistivity_times_mean_free_path_1e-16_ohm_m2": 16.1, "lowest_plasma_frequency_eV": 3.16, "highest_plasma_frequency_eV": 4.46, "resistivity_times_mean_free_path_along_best_axis_1e-16_ohm_m2": 12.9, "resistivity_times_mean_free_path_along_worst_axis_1e-16_ohm_m2": 22.7}, "ground_state": {"method": "r²SCAN", "program": "dft", "energy_above_hull_meV_per_atom": 96, "magnetic_order": "none"}, "notes_on_the_results": {"notes": ["The plasma frequency is 4.46 eV along a, 4.12 along c and 3.16 along b, with a root mean square of 3.95. On their own k-mesh, these sums have 0.41 states per eV and atom at the Fermi level.", "The resistivity times λ is 12.9 × 10⁻¹⁶ Ω m² along a, 15.5 along c and 22.7 along b, with a harmonic mean of 16.1."]}, "run_times": {"this_property": ["r²SCAN single point with band energies (6 atoms, 450 k-points, bands at 156 k-points): 9 s on 4 vCPUs (AMD EPYC 9R45).", "r²SCAN single point with band energies, 3 runs (6 atoms, 450 k-points): from 3 s (bands at 320 k-points) to 3 s (bands at 936 k-points) on one H100 GPU, summing to 8 s.", "r²SCAN single point with band energies (6 atoms, 450 k-points, bands at 320 k-points): 6 s on 16 vCPUs (AMD EPYC).", "BoltzTraP2, band interpolation and Boltzmann transport, 3 runs (6 atoms, 5 bands): from 5 s (156 irreducible k-points) to 8 s (936 irreducible k-points) on 4 vCPUs (AMD EPYC), summing to 18 s.", "Together these used 3.4 vCPU-minutes and 8 s of an H100."]}}